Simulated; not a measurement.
{"series": "A molecule breaks one of a surface atom's bonds (the etchant: H₂O; the proton's relay: none; the surface: β-Si₃N₄(0001) with 6.0 NH₂ and 6.0 NH per nm²; the site: 1; the bond: to *N (a back bond); the atom's end groups: F₃; the atom's bonds to the solid: 1; the earlier steps: 2 × HF)", "what_changes": "the reacting element", "about": "These values are gathered from the members' own records, and the series may have further members that aren't given here. A pair of members is compared in the methods that have both. The methods disagree on it if two put it in opposite orders, each by more than any stated margin, and it's otherwise too close to tell if one is within that margin. Signs are counted likewise. A percentage is null where the mean size is within the margin. Agreement between methods doesn't show that they're right.", "quantities": [{"quantity": "the barrier from the lowest earlier minimum on the surface to the saddle, in eV"}, {"quantity": "the largest rise on the whole way from the reactants to the products, any desorption included, in eV"}, {"quantity": "the saddle's energy from the gas, in eV"}, {"quantity": "the adsorption energy, in eV"}, {"quantity": "the reaction energy, in eV", "methods_and_checks": ["Plane-wave PAW DFT on slabs in VASP 6.6.1, with no zero-point terms. A learned potential proposed the structures, r²SCAN+rVV10 converged them, and any other method is a single point on those. Where 17 saddles from the same search were set against experiments, mostly for small molecules on silicon and metals, r²SCAN+rVV10's energy from the gas was off by 0.38 eV on average (70% of their mean size), and too low in 16. Against seven measured activation energies of eliminations from silanes, halodisilanes and germanes in the gas, r²SCAN+rVV10 with zero-point terms was off by 0.18 eV on average (8%), and missed our mark on the changes between like reactions (0.28 eV off, or about 100% of their mean size). On those molecules ωB97M-V (7%) and CCSD(T) (5%) met our marks. The highest step of one atom's removal didn't predict the measured activation energies of eight whole etches of Si and SiO₂, and missed our mark. Three of those, all by halogens or their atoms, had a stage for which no path to a stable product was found, and the other five were off by 0.8 eV on average (about 80%). These checks, and any counts of repeated searches, are from calculations in our DFT code, another code. The quickest 26 of 28 steps that were searched afresh in both codes had the same sort of outcome, though in one a search found only a part of the path. Their r²SCAN+rVV10 barriers and other energies differed by a mean 0.018 eV (under 2%), and by at most 0.05 eV but for two reaction energies (0.13 and 0.28 eV), whose searches probably found different products. The other 2 weren't compared. RPBE has no dispersion term, so can put a state that dispersion binds, as it does a large adsorbed molecule, far too high. The methods' agreement is therefore also counted without it. A value “on a cluster” is a hybrid's on the slab, corrected to the named method on a cluster that is cut from it, and so isn't independent of that hybrid's."], "agreement": {"margin": 0.03, "all methods but RPBE and ωB97M-V on a cluster": {"on_each_pair's_order": {"agree": 5, "disagree": 0, "too_close_to_tell": 1}}, "all methods": {"on_each_pair's_order": {"agree": 5, "disagree": 0, "too_close_to_tell": 1}}, "HSE06-D3(BJ) against r²SCAN+rVV10": {"on_each_pair's_order": {"agree": 5, "disagree": 0, "too_close_to_tell": 1}, "mean_difference": 0.0575, "mean_absolute_difference_as_percent_of_the_mean_size": 7.4}, "rev-vdW-DF2 against r²SCAN+rVV10": {"on_each_pair's_order": {"agree": 5, "disagree": 0, "too_close_to_tell": 1}, "mean_difference": -0.197, "mean_absolute_difference_as_percent_of_the_mean_size": 17.7}, "RPBE against r²SCAN+rVV10": {"on_each_pair's_order": {"agree": 5, "disagree": 0, "too_close_to_tell": 1}, "mean_difference": -1.02, "mean_absolute_difference_as_percent_of_the_mean_size": 91.5}, "ωB97M-V on a cluster against r²SCAN+rVV10": {"on_each_pair's_order": {"agree": 2, "disagree": 0, "too_close_to_tell": 1}, "mean_difference": 0.0733, "mean_absolute_difference_as_percent_of_the_mean_size": 12.5}}}]}